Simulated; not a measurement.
{"formula": "BaV6O11", "space_group": "P6_3/mmc", "property": "the elastic constants, and the bulk, shear and Young's moduli, in a hybrid", "method": {"name": "small strains in a hybrid, starting from the crystal as relaxed in r²SCANh", "program": "dft", "run_in": "r²SCANh", "as_run": ["There are no elastic constants in r²SCANh. No k-mesh that a hybrid can take was found to suit all the strained cells."], "in_general": "The crystal is strained slightly along each independent direction, in the hybrid that relaxed it and its own magnetic order. Each cell's atoms are relaxed on a coarse k-mesh, and r²SCAN's change of stress on a fine one corrects for that, except in a magnetic or correlated insulator, or where a strain nearly closes r²SCAN's gap. The moduli are Hill's means at 0 K. The DFT code relaxes the crystal and each strained cell's atoms, and gives the stresses. Our own scripts combine them and fit the constants."}, "values": {"bulk_modulus_in_GPa": null, "shear_modulus_in_GPa": null, "Young's_modulus_in_GPa": null}, "structure": {"cell": {"a": 5.814, "c": 13.283}, "sites": [["Ba", "2c", "1/3", "2/3", 0.25], ["V", "2d", "1/3", "2/3", 0.75], ["V", "4e", 0, 0, 0.147], ["V", "6g", 0.5, 0, 0], ["O", "4f", "1/3", "2/3", 0.5842], ["O", "6h", 0.8512, 0.7024, 0.25], ["O", "12k", 0.1737, 0.3474, 0.0772]], "relaxed_in": "r²SCANh", "starting_structure": "a calculated one from the Materials Project"}, "notes_on_the_results": {"notes": ["There are no elastic constants in r²SCANh. No k-mesh that a hybrid can take was found to suit all the strained cells."]}}